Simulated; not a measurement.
{"film": "amorphous Ga–Zn oxide (Ga:Zn = 1:2)", "defect": "one N in place of an O", "series": "N atoms in place of O in amorphous Ga–Zn oxide (Ga:Zn = 1:2), from site to site", "method": "Plane-wave PAW DFT in our DFT code, at the one k-point (¼, ¼, ¼) and at the film's own fixed lattice. r²SCAN found the structures, with the middle of a smooth cutoff at 330 eV in the searches and then at 540 eV. HSE06, DD-PBE0 and HISS are single points at those structures, at 510 eV. DD-PBE0 has 1/ε∞ = 0.302 of exact exchange, by the film's calculated ε∞, and HISS is a double range-separated hybrid. An even number of electrons was relaxed without spin, and then tested for a lower magnetic state in r²SCAN, but not in the hybrids. \"HSE06, relaxed\" is no single point, but has each structure converged again in HSE06. At each charge DFT relaxed starting structures about the site. Where a first round of those gave a form of the wanted sort, with an even number of electrons, a learned potential proposed more. The lowest form of that sort was taken, which needn't be the lowest in the cell. Where hops were searched, it then settled, step by step, into any lower minimum that it reaches with its charge kept, either over less than 0.2 eV or, if that minimum is no hop away, by a way no higher than its lowest hop. The film wasn't annealed about it. At −1 it's the ion N³⁻ at the chosen O's site, or within 2.5 Å of it. At 0 that N has one hole, and at +1 it's bonded to a neighbouring O, wherever the two then lie. A lone N with two holes, or one that is bonded to several O, wasn't searched. A single hole counts as trapped if two atoms have at least 0.45 of its spin in r²SCAN, by Hirshfeld's moments. r²SCAN tends to spread a hole, and to distort the film too little about it. It may find none where a hybrid would, and the hybrids' single points may bind one too weakly. That, or a missed form, would make the correlation energy U too low. A formation energy has the Fermi level at the same method's conduction edge, counts N from ½N₂ and O from ½O₂ at rest, and has Kumagai and Oba's correction for a charge's images. A level (q/q′) is the Fermi level at which those charges' lowest forms tie. Unless they say otherwise, levels are counted from the same method's conduction edge in the perfect cell, with its atoms at rest, so a positive one is in the band. The valence edge is that cell's highest filled level, and a level under it means that the holes would rather be in the band. Two charges' forms may lie at different places, and what is calculated from both then includes the energy of that move. The edges are from a 2×2×2 mesh through Γ. Electrons that spread over more than a quarter of the atoms are the band's, and give no value. Atoms' charges and spins, lengths and harmonic wavenumbers are r²SCAN's, the last with all but the defect's own atoms held. A free energy adds the ideal gases, those atoms' modes and an O₂'s spin states, less the chosen O's three modes for each O of the film that those atoms include or replace, and no other change in the film's vibrations or edges. To see whether the glass itself had relaxed, each of r²SCAN's forms was undone and relaxed, which can miss a gain. A form one hop away wasn't, and may include one. It's the end of a hop that was recorded, and others may end lower. In, Ga and Zn count as bonded to O, F or N within 2.65, 2.35 and 2.5 Å, and to Cl within 0.35 more. Two anions are bonded within 2.1 Å, or 2.3 with Cl. A metal's count of O leaves out an added O₂. Its bond to O is broken or made if it passes that length by 0.15 Å on both sides. Coordinates are in Å from the middle of the defect's anions, or from the O that has most of a lone hole, as are a form's distances to the chosen site and to other forms. The film's change leaves out any atom that is added or taken out, with its bonds.", "film's_making": "The film is modelled by 7 cubic, periodic and stoichiometric cells of 156 atoms, with no surface and no hydrogen of their own. A learned potential cooled each from a melt, at 30 K/ps from 1,900 to 700 K, at no pressure. Most compositions were cooled more slowly, but those like this one then tend to crystallise. 1 more of this film's cells was dropped for beginning to crystallise. r²SCAN relaxed the cells to zero pressure, though a cube keeps a shear stress of about 1 GPa, and aged them: it put a vacancy (neutral, and +2) or a proton at each O, or a hydride beside each metal atom, relaxed, undid that and relaxed again, and kept any form that was over 0.04 eV lower with no O–O or metal–metal bond. A wider search can still find lower ones. A sputtered or ALD film isn't made so, and its structure may differ.", "known_errors": "At 30 sites of ten such defects in three compositions, r²SCAN's search was repeated with up to twice the starts and other random shakes. Of their 55 forms, 51 kept their energy within 0.05 eV. The other four differed by 0.3 to 0.5 eV (20 to 35% of r²SCAN's mean gap), two each way, so a search can miss a lower form. In cells four times as large, relaxed again in r²SCAN at the lower cutoff and with no new search, 55 formation energies moved by 0.13 eV, and 39 levels by 0.12 (root mean squares; both about 9% of that gap). Those of charged added O, of two holes and of two trapped electrons moved by up to 0.5. At the same structures, 16 r²SCAN levels differed in VASP by 0.04 eV, and 47 formation energies by 0.08 (root mean squares; 3 and 6% of that gap). From each method's conduction edge, 27 two-electron levels of added O, and of N, F or Cl in an O's place, lay on average 0.60 eV higher in r²SCAN than in the RPA with G₀W₀'s edge, and 0.42 higher in HSE06 (20 and 14% of G₀W₀'s gap). DD-PBE0's and HISS's differed from the RPA's by 2 and 4% of it (root mean squares).", "lab_check": "No energy or level of this defect in an amorphous film was compared with a measurement, so those and their trends with composition are unchecked. In crystals, the enthalpies of making Zn₃N₂, GaN and InN from their metals' oxides and N₂, with O₂ given off, were compared with measured ones, at 298 K and with r²SCAN's harmonic modes. HSE06's were 8% too low (0.39 eV for each N; a root mean square), which misses our bar of 0.2 eV, DD-PBE0's 8%, r²SCAN's 6% and HISS's 3%. HSE06's changes between metals were off by 22% of the measured changes, within our bar of 50%. In crystalline ZnO, the (0/−1) level's depth under the conduction edge was compared with a measured optical threshold. HSE06's was 45% too shallow (0.95 eV), which misses our bar of 0.3 eV, r²SCAN's 72%, DD-PBE0's 30% and HISS's 27%, though a threshold can overstate a level's depth. There HSE06 puts most of the neutral form's hole on N, as is observed. The level's change between oxides is unchecked. HSE06's gap of amorphous InGaZnO₄ is 21% under measured ones, and DD-PBE0's and HISS's are 8 to 9% over.", "cell": {"atoms": "Ga24 Zn48 O84", "side_Å": 12.61, "film's_density_g/cm³": 5.14}, "site": "cell 3, site 124 (GaZn3), an O that was chosen at random, apart from its cell's others", "that_O_in_the_perfect_film": {"its_metals_(and_how_many_O_each_has)": "Ga at 1.87 Å (4 O), Zn at 1.99 Å (4 O), Zn at 2.20 Å (4 O), Zn at 2.21 Å (4 O)", "Bader_charge_e": -1.29, "electron's_potential_energy_over_the_mean_at_O_eV": -0.26, "atoms_within_3.5_Å_of_it_xyz": "O 0.00 0.00 0.00; Ga 0.11 -0.98 -1.59; Zn 0.48 0.17 1.92; Zn -1.97 -0.06 0.99; Zn 2.02 0.82 -0.38; O 1.79 -0.27 -2.08; O -1.16 -0.83 2.54; O 0.17 2.22 2.00; O 0.36 -2.77 -1.07; O -0.09 1.86 -2.64; O -0.96 -0.85 -3.07; O -2.55 1.75 1.51; O 2.08 2.78 -0.32"}, "cell's_gap_eV": {"r²SCAN": 1.33, "HSE06": 2.56, "DD-PBE0": 3.78, "HISS": 3.45, "HSE06, relaxed": 2.59}, "calculated_static_permittivity_in_the_correction": 10.6, "charges": [{"charge": "+1", "starting_structures": "33, of which 2 shared their charge with a band, or had no bond to hold it", "it_is": "N bonded to an O", "bonds": ["O–N at 1.529 Å"], "its_anions": [{"atom": "O", "its_metals_(and_how_many_O_each_has)": "Zn at 1.96 Å (4 O), Ga at 2.02 Å (4 O)", "Bader_charge_e": -0.91}, {"atom": "N", "its_metals_(and_how_many_O_each_has)": "Ga at 1.94 Å (3 O), Zn at 1.99 Å (3 O), Zn at 2.01 Å (3 O)", "Bader_charge_e": -0.87}], "from_the_chosen_site_Å": 0.88, "film's_change": {"furthest_move": "O by 1.81 Å", "move_over_0.5_Å": "1 O, 2 Zn and 1 Ga", "bonds_broken": "1 Ga–O and 2 Zn–O", "bonds_made": "4 Zn–O"}, "atoms_within_3.5_Å_xyz": "O 0.39 0.66 0.08; N -0.39 -0.66 -0.08; Zn 0.29 -1.49 1.59; Zn 2.13 0.25 -0.70; Ga -0.17 -1.51 -1.81; Zn -2.20 -0.71 0.78; Ga 0.50 2.65 -0.19; O 1.57 -0.91 -2.32; O -2.71 1.12 1.28; O 2.15 2.25 -0.96; O -0.33 1.19 -3.02; O -1.59 -1.68 2.33; O 1.37 -0.81 3.01; Zn -2.71 1.99 -0.53; O -1.14 3.17 -0.85", "its_own_atoms'_wavenumbers_cm⁻¹": [760, 650, 478, 424, 355, 214], "formation_energy_eV": {"r²SCAN": 5.84, "HSE06": 6.03, "DD-PBE0": 6.57, "HISS": 6.51, "HSE06, relaxed": 6.04}, "of_which_the_images'_correction_in_r²SCAN_eV": 0.07, "to_add_for_a_free_energy_eV": {"against": "1 bar of N₂ and 0.2 bar of O₂"}}, {"charge": "0", "starting_structures": "8, of which 1 shared their charge with a band, or had no bond to hold it", "its_anions": [{"atom": "N", "its_metals_(and_how_many_O_each_has)": "Ga at 1.94 Å (3 O), Zn at 2.02 Å (3 O), Zn at 2.12 Å (3 O), Zn at 2.20 Å (3 O)", "Bader_charge_e": -1.14, "spin": 0.8}], "atoms_with_at_least_0.1_of_the_hole's_spin": [{"atom": "N", "its_metals_(and_how_many_O_each_has)": "Ga at 1.94 Å (3 O), Zn at 2.02 Å (3 O), Zn at 2.12 Å (3 O), Zn at 2.20 Å (3 O)", "Bader_charge_e": -1.14, "spin": 0.8, "is_the_defect's_own_atom": true}], "from_the_chosen_site_Å": 0.07, "film's_change": {"furthest_move": "O by 0.10 Å"}, "atoms_within_3.5_Å_xyz": "N 0.00 0.00 0.00; Ga 0.15 -0.94 -1.69; Zn 0.49 0.31 1.94; Zn -1.90 -0.03 0.95; Zn 2.02 0.81 -0.35; O 1.84 -0.22 -2.15; O -1.13 -0.77 2.56; O 0.41 -2.72 -1.10; O 0.19 2.32 2.00; O -0.07 1.88 -2.63; O -0.91 -0.85 -3.16; O -2.52 1.79 1.51", "formation_energy_eV": {"r²SCAN": 4.14, "HSE06": 4.23, "DD-PBE0": 4.24, "HISS": 4.31, "HSE06, relaxed": 4.22}}, {"charge": "−1", "starting_structures": "25", "it_is": "a nitride ion", "its_anions": [{"atom": "N", "its_metals_(and_how_many_O_each_has)": "Ga at 1.88 Å (3 O), Zn at 1.96 Å (3 O), Zn at 2.00 Å (3 O), Zn at 2.01 Å (3 O)", "Bader_charge_e": -1.52}], "from_the_chosen_site_Å": 0.19, "film's_change": {"furthest_move": "Zn by 1.01 Å", "move_over_0.5_Å": "1 Zn", "bonds_broken": "2 Zn–O", "bonds_made": "1 Zn–O"}, "atoms_within_3.5_Å_xyz": "N 0.00 0.00 0.00; Ga 0.03 -0.86 -1.68; Zn 0.53 -0.71 1.76; Zn 1.77 0.89 -0.28; Zn -1.81 0.21 0.83; O 1.73 -0.19 -2.26; O -1.42 -0.80 2.48; O 0.31 -2.73 -1.30; O 0.06 2.58 1.94; O -0.16 1.99 -2.77; O -1.02 -0.73 -3.20", "its_own_atoms'_wavenumbers_cm⁻¹": [696, 525, 395], "highest_filled_Kohn–Sham_level,_where_it's_over_the_valence_edge_and_lies_at_the_defect,_from_the_conduction_edge_eV": {"r²SCAN": -1.04, "HSE06": -2.06, "DD-PBE0": -3.22, "HISS": -2.83, "HSE06, relaxed": -2.08}, "formation_energy_eV": {"r²SCAN": 3.39, "HSE06": 3.13, "DD-PBE0": 2.67, "HISS": 2.98, "HSE06, relaxed": 3.1}, "of_which_the_images'_correction_in_r²SCAN_eV": 0.16, "to_add_for_a_free_energy_eV": {"against": "1 bar of N₂ and 0.2 bar of O₂"}}], "between_the_charges'_forms_in_r²SCAN_Å": {"+1 and 0": 0.9, "+1 and −1": 0.9, "0 and −1": 0.2}, "levels_from_the_conduction_edge_eV": {"(+1/−1)": {"r²SCAN": -1.23, "HSE06": -1.45, "DD-PBE0": -1.95, "HISS": -1.77, "HSE06, relaxed": -1.47}, "(+1/0)": {"r²SCAN": -1.7, "HSE06": -1.79, "DD-PBE0": -2.32, "HISS": -2.2, "HSE06, relaxed": -1.81}, "(0/−1)": {"r²SCAN": -0.75, "HSE06": -1.11, "DD-PBE0": -1.57, "HISS": -1.33, "HSE06, relaxed": -1.12}}, "those_levels_over_the_valence_edge_eV": {"(+1/−1)": {"r²SCAN": 0.11, "HSE06": 1.11, "DD-PBE0": 1.83, "HISS": 1.69, "HSE06, relaxed": 1.12}, "(+1/0)": {"r²SCAN": -0.37, "HSE06": 0.76, "DD-PBE0": 1.45, "HISS": 1.25, "HSE06, relaxed": 0.77}, "(0/−1)": {"r²SCAN": 0.59, "HSE06": 1.45, "DD-PBE0": 2.2, "HISS": 2.12, "HSE06, relaxed": 1.47}}, "correlation_energy_U,_the_second_electron's_level_less_the_first's_eV": {"r²SCAN": 0.96, "HSE06": 0.68, "DD-PBE0": 0.75, "HISS": 0.87, "HSE06, relaxed": 0.69}, "stablest_of_these_charges_at_the_conduction_edge,_before_any_hop": {"r²SCAN": "−1", "HSE06": "−1", "DD-PBE0": "−1", "HISS": "−1", "HSE06, relaxed": "−1"}, "those_methods_agree_on_it": true, "formation_energy_of_this_site's_bare_vacancy,_before_any_settling_elsewhere,_by_charge_eV": {"+2": {"r²SCAN": 4.36, "HSE06": 4.66, "DD-PBE0": 5.69, "HISS": 5.51, "HSE06, relaxed": 4.71}, "0": {"r²SCAN": 3.6, "HSE06": 3.38, "DD-PBE0": 3.42, "HISS": 3.55, "HSE06, relaxed": 3.37}}, "energy_of_filling_it_from_½N₂,_with_electrons_at_the_conduction_edge_eV": {"from charge 0 to −1": {"r²SCAN": -0.21, "HSE06": -0.25, "DD-PBE0": -0.75, "HISS": -0.56, "HSE06, relaxed": -0.27}, "from charge +2 to −1": {"r²SCAN": -0.96, "HSE06": -1.53, "DD-PBE0": -3.02, "HISS": -2.53, "HSE06, relaxed": -1.6}}, "notes": ["In r²SCAN the level (+1/0) is under the valence edge, so that charge's holes would rather be in the band."], "note_on_the_runs": "A run of rough relaxations has up to four, with the time of all and the steps of the longest.", "run_times": ["rough r²SCAN relaxations of a search, in our DFT code, 40 runs (156 atoms): 56 to 2,420 s each on 4 vCPUs (AMD EPYC, Intel Xeon).", "relaxations with a learned potential, and not DFT, 2 runs (156 atoms): 2 to 4 s each on one shared H100.", "r²SCAN relaxation and single point, in our DFT code, 4 runs (156 atoms): 153 to 372 s each on 8 vCPUs (AMD EPYC, Intel Xeon).", "single points in HSE06, DD-PBE0, HISS, with the search for lower states, in our DFT code, 4 runs (156 atoms): 37 to 83 s each on one H100.", "HSE06 relaxation and single point, in our DFT code, 4 runs (156 atoms): 21 to 42 s each on one H100.", "r²SCAN force constants by finite differences, in our DFT code, 3 runs (156 atoms): 138 to 503 s each on 8 vCPUs (AMD EPYC, Intel Xeon).", "the molecule N₂ in each method, with its modes, in our DFT code (2 atoms): 148 s on 8 vCPUs (AMD EPYC).", "the molecule O₂ in each method, in our DFT code (2 atoms): 43 s on one H200.", "single points in r²SCAN, HSE06, DD-PBE0, HISS, with the search for lower states, in our DFT code (156 atoms): 112 s on one H100.", "single points in HSE06, with the search for lower states, in our DFT code (156 atoms): 38 s on one H100."]}